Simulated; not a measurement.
{"fragment": "Mo(HBr)NBr", "formula": "MoHNBr2", "face": "β-Mo₂N(001)", "about": "Part of a network of reactions for the thermal atomic layer deposition of Mo2N on itself. The slab was cut from the crystal at rev-vdW-DF2's lattice (a = 4.244, c = 7.987 Å), and is 10.3 Å thick, with its lowest 67% of atoms held and Mo and N outermost. In rev-vdW-DF2 it had the lowest surface energy of 12 endings with the film's own formula, of 8 low-index faces that aren't polar, each in its smallest cell. In rev-vdW-DF2's tests of this slab with Cl, CO and an adatom, a finer k-mesh than the energies' moved an energy of adsorption by up to 0.03 eV (1.3%), a wider cell (where the site was the same) by 0.01 eV (0.4%), and more held layers by 0.01 eV (0.6%), where the percentages are of those energies' mean size. In rev-vdW-DF2 3.5% of the bulk crystal's phonon modes are imaginary, down to 125i cm⁻¹, so it may distort, though this slab didn't. By that functional's static energies this ending would take up more N wherever the film is stable, so a lone fragment here binds to a face that would probably be partly covered. Vibrations are taken on a rigid slab, so by the reduced mass the stretch of a bond to one of its N, other than H's, can be a quarter or more too low. The film is taken to be this form of the crystal, though it may grow in another, or be amorphous.", "method": "Plane-wave PAW DFT. rev-vdW-DF2 made the structures and vibrations, from starts that learned potentials proposed, and r²SCAN+rVV10, optB88-vdW and RPBE are single points on those structures. optB88-vdW is close kin to rev-vdW-DF2, so their agreement shows little, and RPBE has no dispersion, so it binds large fragments too weakly. A star marks what is adsorbed. Each fragment is alone in its cell on a clean face, where a film that grows is crowded and rough. Energies are electronic, with no zero-point energy unless they say so. The slab is Mo72N36, with its lowest 72 atoms held, in a cell of 1.08 nm² by 27.5 Å, with a dipole correction. Its k-mesh is 2×2 shifted for structures and 3×3 shifted for energies, which are extrapolated from a Gaussian smearing of 0.2 eV. Each energy had a search for lower electronic states. rev-vdW-DF2's also tested for a magnet, and the other methods have spin only where it found one. Free molecules and solids were relaxed in rev-vdW-DF2 too, in cells and meshes of their own, and each method has one cutoff for them and the slab. Atoms count as bonded within 1.22 times the sum of their covalent radii plus 0.1 Å, and hollows of different stacking aren't told apart. Wavenumbers are with the slab held still, so by the reduced mass the stretch of a bond to one of its atoms is too low, by up to about half where that atom is much the lighter.", "search": "The learned potential PET-MAD relaxed 112 starts, which were made by docking it at random sites. It then tried 64 changes to the lowest. Another learned potential relaxed 144 more starts. DFT relaxed 5 of the proposed structures.", "known_errors": ["Against 9 binding energies of H, O and small molecules on Ru, Rh and Ir, derived from measurements, the mean absolute error was 0.33 eV (29% of the mean size) in rev-vdW-DF2, 0.49 (43%) in r²SCAN+rVV10, 0.33 (29%) in optB88-vdW and 0.29 (25%) in RPBE. In rev-vdW-DF2, all of them were too strong. RPBE's error is mostly that of NH₃ and two alkanes, which it binds too weakly or not at all. In rev-vdW-DF2, 7 differences between them of over 0.2 eV (0.61 on average) were 25% off, and 100% had the right sign. So rev-vdW-DF2 missed our pass mark (0.2 eV and 25%, with differences under 50% off and 85% right in sign). Trends between faces are barely tested. No measured case had a halogen, a precursor or a large ligand, or was on Mo or a compound.", "In all 26 whole reactions that were checked against tabulated enthalpies (of metal halides, carbonyls and RuO₄), all four methods put the way from the gaseous precursor to the film too far uphill, by a mean 1.6 to 1.9 eV a molecule (47% to 57% of the mean size). Their spread doesn't show this error, and how it's shared among the steps is unknown.", "A random 75 early fragments were searched again, about three times as hard and from another seed. In rev-vdW-DF2 that found a state over 0.1 eV lower (3% of a mean formation energy) in 6 of them, by at most 0.8 eV. The larger ones among them had had about 50 to 65 starts on PET-MAD, where later ones have 112."], "first_starts_that_became_something_else_on_PET-MAD": {"MoNBr2* + H*": 65, "MoNBr* + Br* + H*": 12, "Mo(NH)Br* + Br*": 3, "MoHNBr2*": 2, "others": 3}, "formation_energy_eV": {"reaction": "Mo(solid) + 2 HBr(g) + NH3(g) → Mo(HBr)NBr* + 2 H2(g)", "rev-vdW-DF2": -1.73, "r²SCAN+rVV10": -1.9, "optB88-vdW": -1.95, "RPBE": -0.44, "range": "1.51 eV, 100% of their mean size (0.22 eV without RPBE)", "signs": "agree"}, "in_rev-vdW-DF2": {"bonded": "Mo to 4 Mo; Br to 1 Mo; N to 2 Mo", "bonds_to_the_slab_Å": {"Mo1–Mo(s)": [2.46, 2.63, 3.0, 3.15], "Br4–Mo(s)": [2.67], "N5–Mo(s)": [2.08, 2.13]}, "own_bonds_Å": {"Mo1–Br2": 2.63, "Br2–H3": 1.49, "Mo1–Br4": 2.64, "Mo1–N5": 1.8}, "bader_charge_e": -0.82, "bader_charges_e": {"Mo1": 0.93, "Br2": -0.14, "H3": 0.09, "Br4": -0.54, "N5": -1.15}, "work_function_eV": {"clean": 4.15, "with_it": 3.83}, "d_band_centre_of_the_bonded_atoms_when_clean_eV": -0.3, "largest_move_of_a_slab_atom_Å": 0.23, "wavenumbers_cm-1": "27 34 53 79 97 136 162 194 210 280 306 424 510 768 2047", "poses_and_their_eV_above_it_on_the_structures_mesh": [["Mo to 4 Mo; Br to 1 Mo; N to 2 Mo", 0.0], ["Mo to 4 Mo; Br to 1 Mo; N to 1 Mo", 0.06]], "structure_Å": "Mo1 0.00 0.00 1.57; Br2 -1.12 -1.54 3.38; H3 -1.19 -0.85 4.70; Br4 -1.45 2.06 2.36; N5 1.79 0.07 1.35; Mo(s) -0.83 -1.39 -0.29; Mo(s) 2.13 1.47 -0.22; Mo(s) -0.85 1.73 -0.23; Mo(s) 2.05 -1.32 -0.19"}, "doubts": ["Some of these results are doubtful; see the notes after them."], "notes_on_the_results": {"doubts": ["In DFT 2 of its 5 starts didn't stay whole, and the lowest of those became Mo(NH)Br2*, so this minimum may be a high and short-lived one, whose energy is no guide to how strongly the face binds it."]}, "run_times": ["a search for a fragment's poses with the learned potential PET-MAD (113 atoms): 829 s on 16 vCPUs (Intel Xeon).", "relaxations with a learned potential, and not DFT (113 atoms): 25 s on one shared H100.", "rev-vdW-DF2 relaxation of a slab, 6 runs (108 to 113 atoms): 56 to 851 s each on 16 vCPUs (AMD EPYC, Intel Xeon).", "rev-vdW-DF2 single point on a slab, with a search for lower electronic states, 4 runs (108 to 113 atoms): 31 to 1,487 s each on 16 vCPUs (AMD EPYC, Intel Xeon).", "r²SCAN+rVV10 single point on a slab, with a search for lower electronic states, 2 runs (108 to 113 atoms): 170 to 227 s each on 16 vCPUs (AMD EPYC).", "optB88-vdW single point on a slab, with a search for lower electronic states, 2 runs (108 to 113 atoms): 91 to 95 s each on 16 vCPUs (AMD EPYC, Intel Xeon).", "RPBE single point on a slab, with a search for lower electronic states, 2 runs (108 to 113 atoms): 122 to 173 s each on 16 vCPUs (Intel Xeon).", "rev-vdW-DF2 force constants of an adsorbate by finite differences in the DFT code (113 atoms): 2,205 s on 16 vCPUs (Intel Xeon)."]}